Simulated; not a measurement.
{"formula": "K3Ce3PuO8", "space_group": "R-3m", "property": "relaxed structure and formation energy", "method": {"name": "r²SCAN+U (U = 1 eV on Ce)", "program": "dft", "known_error": "On oxides and halides of Ce and uranium in our tests, it missed measured formation enthalpies by 0.04 eV per atom on average."}, "notes": ["A learned potential took the relaxation's first steps, and DFT finished it. No distortion of lower symmetry was looked for, except any that an order of spins or orbitals brings, so the crystal may be unstable against one.", "The values with spin–orbit coupling rest on a further run, with no atom moved and the spins started along c. All the others leave it out.", "The hull is built from a list of measured and predicted phases of these elements, in the same method. Most of those were relaxed by a learned potential and then loosely by DFT, which in a few left the potential's cell as it was.", "The energies of the metals with a U, and of O₂, F₂ and Cl₂, each have a shift that is fitted to measured formation enthalpies.", "The density takes Pu's mass number as 244.", "A label such as O1 counts that element's sites, in the structure's order.", "The formation energy is relative to bcc K, Ce's fitted energy, distorted δ-Pu (not its usual form, antiferromagnetic in r²SCAN, unlike the real metal) and O₂'s fitted energy.", "Our list of phases has no other structure of this formula, so none was compared.", "A partly filled 5f shell has several states in r²SCAN, and a calculation can end in one that is up to 0.1 eV per atom above the lowest, with another gap and another ranking of the magnetic orders.", "The moments on plutonium are the spins alone, without the orbital moment, which opposes the spin and is usually as large or larger. The real moments on plutonium, and their order, may be quite different, or they may vanish.", "Plutonium has no stable isotope, so this crystal is radioactive.", "The electrons with a U may settle in several states, and this is the lowest that a search found in this cell. The moment on Ce is the spin alone, without the orbital moment, which opposes the spin and is usually larger.", "Its gap is called direct or indirect in the zone of the magnetic cell, which is twice as large as the crystal's primitive cell and folds its bands. r²SCAN puts the filled 5f levels of plutonium too high and the empty ones too low, so the real gap may be much wider than r²SCAN's, as it was by 1.5 to 2 eV in our tests of three dioxides.", "The formation energy isn't corrected for spin–orbit coupling.", "r²SCAN+U can choose the wrong magnetic order, or give one to a crystal that really has none."], "caution": "Some of these results are doubtful; see the notes after them.", "structure": {"cell": {"a": 7.251, "c": 18.755}, "sites": [["K", "9d", 0.5, 0, 0.5], ["Ce", "9e", 0.5, 0, 0], ["Pu", "3a", 0, 0, 0], ["O", "6c", 0, 0, 0.2704], ["O", "18h", 0.1563, 0.8437, 0.0592]], "relaxed_in": "r²SCAN+U (U = 1 eV on Ce)", "before_relaxation": {"source": "a calculated one from the Alexandria database", "space_group": "R-3m", "cell": {"a": 7.211, "c": 18.982}, "sites": [["K", "9d", 0.5, 0, 0.5], ["Ce", "9e", 0.5, 0, 0], ["Pu", "3a", 0, 0, 0], ["O", "6c", 0, 0, 0.2705], ["O", "18h", 0.1634, 0.8366, 0.0581]]}}, "values": {"formation_energy_eV_per_atom": -3.082, "energy_above_hull_meV_per_atom": 36, "band_gap_eV": 0.21, "gap_is_direct": true, "least_direct_gap_eV": 0.21, "density_g_per_cm3": 5.31, "volume_Å3_per_atom": 18.98, "magnetic_order": "antiferromagnetic", "kind_of_order_is_decided_in_this_method": true, "net_moment_μB_per_formula_unit": 0.0, "band_gap_with_spin_orbit_eV": 0.22, "dimensions_of_bonding": 3, "is_polar": false, "nearest_neighbours_Å": {"Pu–O": 2.25, "Ce–O": 2.4, "K–O": 2.86}, "neighbours": {"K": "6 O at 2.86 Å [KO₆ octahedron, angles 73 to 107°]", "Ce": "6 O (2 at 2.40 and 4 at 2.43 Å) [CeO₆ octahedron, angles 75 to 105°]", "Pu": "6 O at 2.25 Å [PuO₆ octahedron, angles 82 to 98°]", "O1": "3 Ce at 2.40 Å and 3 K at 2.86 Å", "O2": "1 Pu at 2.25 Å, 2 Ce at 2.43 Å and 2 K at 2.86 Å"}, "shortest_distances_of_other_pairs_Å": {"K–K": 3.63, "Ce–Ce": 3.63, "Ce–Pu": 3.63, "K–Ce": 3.76, "K–Pu": 3.76}, "lowest_mixture_of_other_formulas": [{"formula": "KCeO2", "space_group": "R-3m", "share_of_atoms": 0.587, "formation_energy_eV_per_atom": -2.978, "structure_is_by_analogy": true}, {"formula": "Ce4Pu3O12", "space_group": "P-1", "share_of_atoms": 0.253, "formation_energy_eV_per_atom": -3.748, "structure_is_by_analogy": true}, {"formula": "K2PuO3", "space_group": "C2/c", "share_of_atoms": 0.16, "formation_energy_eV_per_atom": -2.633, "structure_is_by_analogy": true}], "energy_above_that_mixture_meV_per_atom": 36}, "notes_on_the_results": {"notes": ["Through its 6 O, Ce shares edges with 4 Ce and 2 Pu. Through its 6 O, Pu shares edges with 6 Ce. That count leaves out K.", "In its magnetic order, a distortion shifts atoms by up to 0.01 Å, which is averaged out in the structure that is given.", "Occupations of the f shells' natural orbitals, out of 1 for each spin, with U = 1 eV on Ce: Ce, majority 0.96, 0.05, 0.03 × 2, 0.01 × 3 and minority 0.04, 0.02 × 2, 0.01 × 3, 0.00.", "Spin–orbit coupling changes the gap by at most a third, and on average narrows the direct gaps by under a third of the least one, so the bands are taken not to be inverted by it."]}, "run_times": {"relaxation_and_ground_state": ["The learned potential PET-OMat, first guess at the structure, which DFT may not use (15 atoms): 5 s on 4 vCPUs (AMD EPYC).", "r²SCAN+U single point, 7 runs (spin-polarised): from 77 s (15 atoms, 50 k-points) to 7.4 min (30 atoms, 12 k-points, light settings) on 4 vCPUs (Intel Xeon), summing to 21 min.", "r²SCAN+U single point, 9 runs (spin-polarised): from 21 s (30 atoms, 32 k-points, light settings) to 2.5 min (15 atoms, 200 k-points) on 16 vCPUs, summing to 12 min.", "r²SCAN+U search for the lowest filling of the orbitals, 2 runs (spin-polarised, light settings): 2.7 min (30 atoms, 4 k-points) and 4.3 min (15 atoms, 2×2×2 k-mesh) on 4 vCPUs (Intel Xeon).", "r²SCAN+U relaxation, 3 runs (spin-polarised): from 3.2 min (15 atoms, 162 k-points, 7 steps) to 16 min (30 atoms, 36 k-points, 7 steps) on 16 vCPUs (Intel Xeon), summing to 25 min.", "r²SCAN+U single point with band energies, 3 runs (30 atoms, spin-polarised): from 3.4 min (24 k-points, bands at 14 k-points) to 16 min (100 k-points, bands at 96 k-points) on 16 vCPUs (Intel Xeon), summing to 32 min.", "r²SCAN+U+SOC single point with band energies, 2 runs (30 atoms, 24 k-points): 30 min (bands at 14 k-points) and 3.3 h (with a search for the band edges over many further k-points) on 16 vCPUs (Intel Xeon).", "Together these used 80 vCPU-hours."]}}